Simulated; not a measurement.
{"material": "amorphous Si₆₀C₄₀ at 2.417 g/cm³", "nominal_atomic_percent": {"C": 40.0, "Si": 60.0}, "how_its_cells_were_made": "Learned potentials (NEPs) cooled 6 melts of about 100 atoms (starting temperature 3200 to 3600 K) at 7.2 to 500 K/ps, at the stated density. Of several coolings of each, the amorphous one of lowest energy was annealed by the learned potential PET-MAD. The amorphous ones were 1 from NEP89 and 5 from the NEP fitted to PBEsol. VASP, in r²SCAN+rVV10 without spin, then relaxed each glass's atoms at 0 K. Springs hindered gas molecules from forming while it was hot. The density is an input. So fast a quench leaves far more dangling bonds than a real film has, and the composition may really crystallise or unmix.", "cell": "Number 1 of 6. One cell's values scatter about the glass's.", "atoms_in_the_cell": {"C": 40, "Si": 60}, "structure": {"method": "A learned potential's quench, last relaxed in r²SCAN+rVV10 by our DFT code.", "cubic_cell_side_angstrom": 11.416, "positions_angstrom": {"C": [[9.0, 5.39, 2.23], [3.61, 8.92, 2.67], [4.43, 2.17, 1.16], [1.95, 9.77, 0.25], [7.45, 6.13, 4.82], [9.44, 3.86, 5.3], [9.14, 0.87, 10.26], [6.7, 3.69, 3.69], [5.81, 10.96, 1.5], [8.16, 3.79, 6.35], [2.81, 6.57, 0.34], [5.81, 10.0, 4.39], [0.66, 11.19, 9.59], [6.05, 7.71, 8.74], [4.62, 7.28, 5.19], [2.0, 9.36, 4.99], [9.77, 6.6, 6.71], [8.59, 3.84, 11.16], [10.26, 9.28, 0.16], [3.64, 0.58, 3.96], [4.9, 8.62, 11.27], [11.22, 1.57, 7.55], [10.15, 4.26, 8.63], [0.75, 7.9, 9.34], [6.4, 7.95, 2.45], [5.86, 5.41, 0.76], [10.76, 6.11, 11.26], [7.35, 8.98, 6.44], [3.5, 3.68, 10.56], [6.6, 10.61, 9.24], [6.54, 2.21, 10.09], [4.42, 10.39, 6.77], [7.86, 6.98, 11.32], [4.09, 0.26, 10.15], [11.02, 9.64, 7.03], [8.94, 8.08, 9.03], [0.88, 4.52, 6.49], [0.27, 2.89, 10.46], [6.84, 0.88, 5.38], [7.25, 5.23, 8.72]], "Si": [[0.04, 0.73, 4.26], [5.42, 10.46, 11.1], [2.65, 10.35, 3.51], [8.05, 2.02, 11.38], [3.0, 3.25, 0.97], [6.01, 6.78, 3.77], [2.34, 7.92, 8.28], [4.69, 2.05, 10.72], [10.5, 8.05, 7.91], [6.22, 7.39, 0.76], [5.39, 4.85, 2.57], [3.01, 7.88, 4.21], [7.52, 10.4, 5.06], [5.48, 5.96, 8.49], [10.78, 5.32, 5.66], [2.24, 0.03, 10.72], [0.6, 11.07, 7.7], [0.49, 9.47, 10.48], [7.36, 3.82, 9.82], [6.61, 4.56, 5.46], [10.11, 1.95, 5.83], [1.05, 10.26, 1.86], [8.44, 7.51, 5.61], [5.48, 8.9, 5.88], [8.83, 5.01, 7.63], [2.83, 5.38, 1.88], [5.04, 0.02, 5.25], [7.56, 6.89, 9.51], [4.47, 5.62, 6.24], [8.38, 4.73, 3.79], [0.12, 3.4, 7.82], [4.48, 8.44, 9.44], [2.26, 4.17, 5.19], [1.18, 1.92, 0.44], [1.13, 6.4, 10.61], [3.26, 8.45, 0.82], [6.79, 1.78, 3.65], [7.54, 0.83, 9.08], [9.42, 11.03, 0.36], [7.92, 1.79, 6.68], [2.56, 9.85, 6.74], [10.86, 1.31, 9.5], [9.45, 9.13, 4.06], [2.25, 1.76, 4.4], [10.48, 6.26, 1.72], [0.07, 9.77, 5.24], [4.39, 5.37, 10.85], [7.54, 0.4, 1.71], [10.31, 4.31, 10.46], [9.48, 7.75, 10.83], [7.36, 9.05, 8.33], [4.77, 10.64, 8.63], [2.18, 5.43, 7.58], [11.08, 0.72, 1.82], [1.48, 5.94, 3.73], [7.86, 5.29, 0.74], [1.84, 4.16, 9.75], [5.47, 9.44, 2.69], [4.92, 1.0, 2.4], [10.66, 8.71, 2.01]]}}, "density": {"method": "It's an input.", "g_per_cm3": 2.42}, "pressure": {"method": "The static pressure at that density, in r²SCAN+rVV10 by our DFT code.", "known_error": "It was within 1.5 GPa of VASP's in 19 films. It depends on the quench, and isn't a prediction of a deposited film's stress.", "caution": "Some of these results are doubtful; see the notes after them.", "gpa": -10.4, "notes_on_the_results": {"caution": ["At this density the quenched network is strongly stretched, so the values below aren't those of a film that is free of stress."]}}, "thermal_conductivity": {"method": "Calculated by the harmonic theory of Allen and Feldman, in r²SCAN+rVV10 without spin, by our plane-wave PAW DFT code. That relaxed the cell's atoms again at its volume, to 0.003 eV/Å, and found its force constants by perturbation theory, at 500 eV and the k-point (¼, ¼, ¼). They were interpolated to 4×4×4 wavevectors. The long-ranged forces of the Born charges are left out in this cell, where the filled and empty levels at that k-point, which may be a defect's, lie within 0.5 eV, and the levels there are smeared by 0.05 eV. A mode's diffusivity sums its couplings to the others by the heat flux, and we gave that sum's delta function a Gaussian's standard deviation of 1.4 meV, which is four spacings of the lower half of the modes. The modes have Bose–Einstein statistics, and the structure is frozen at every temperature. Anharmonicity, the long free paths of sound waves, any electrons' heat and a film's interfaces are left out.", "known_error": "It failed its check, and can read far too low. For 17 films of silicon nitride, silicon and carbon at room temperature, it gave a median 0.7 of the measured value, and 0.4 to 1.0 for eight in ten. It told them apart no better than one constant does. Hydrogenated silicon came out at a third of the measured value, and a bulk diamond-like carbon at under a tenth. Three carbon films read 0.8 to 1.5 at room temperature, and 0.4 to 0.9 at 100 K.", "cautions": ["Some of these results are doubtful; see the notes after them."], "at_300_k_w_per_m_k": 0.913, "along_x_y_and_z_at_300_k_w_per_m_k": [0.819, 0.952, 0.97], "by_temperature_w_per_m_k": {"100 K": 0.439, "150 K": 0.645, "200 K": 0.776, "250 K": 0.859, "300 K": 0.913, "400 K": 0.977, "500 K": 1.01, "600 K": 1.03}, "notes_on_the_results": {"cautions": ["In this cell, halving or doubling the Gaussian changes the value at 100 K by 17%."]}}, "notes_on_the_results": {"remarks": ["The cells that count have small voids, as 2% of their volume lies over 2.5 Å from any atom."]}, "run_times": ["r²SCAN+rVV10 relaxation, perturbation theory and Allen–Feldman sums in our DFT code (100 atoms): 570 s on 16 vCPUs (AMD EPYC)."]}